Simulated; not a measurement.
{"material": "BaSi₆ on ZnO(10-10)", "family": "contacts to zinc oxide and gallium oxide", "design": {"semiconductor": "ZnO", "face": "(10-10)", "contact": "BaSi6"}, "name": "BaSi₆ on ZnO(10-10)", "semiconductor": "ZnO", "semiconductor_face": "(10-10)", "contact": "BaSi6", "contact_structure": "relaxed from COD 8103027", "contact_space_group": "Cmcm", "spin": "none, so any magnetic order is left out", "terminating_element": null, "segregated_element": null, "method": "Periodic cells of alternating semiconductor and contact, each with two interfaces and its own orientation of the contact, which takes the strain. The learned potential PET-MAD chose each cell's endings and arrangement. Our DFT code then relaxed all but the semiconductor's middle in r²SCAN (PAW, 480 eV). A barrier joins r²SCAN's Fermi level to the bulk's HSE06 band edges through the electrostatic potential in that middle, with spin–orbit coupling in the valence edge. It and the interface energy are means of the cell's two interfaces. The interface energy is against the bulk semiconductor and the strained contact, whose strain energy is the learned potential's, at the chemical potentials given, which are in the middle of any range that is left free, and against the pure element for any added atoms. That with no reservoir has each cell at the potentials that favour it least, of those that the two crystals allow. A relaxation has settled once its forces are under 0.12 eV/Å and the next step promises under 0.03 eV, or once they are under 0.35 eV/Å and two steps have gained under 0.03 eV.", "check_against_measurements": {"summary": "This method failed its comparison with measurements on such contacts. Against published electron barriers of 28 contacts on ZnO and β-Ga₂O₃, it was 0.57 eV off (root mean square), and 0.28 eV too low on average. The difference between two contacts was 0.75 eV off, which is worse than the 0.25 eV of predicting none, as it makes barriers vary with the metal far more than measured ones do. Compounds and interface energies are unchecked. That comparison came before the search was made to favour stoichiometric faces, and a rerun of most of its cases was still worse than predicting none. The calculated gaps of ZnO and β-Ga₂O₃ are only 2.50 and 4.19 eV, against a measured 3.35 (as quoted in Allen's thesis, University of Canterbury, 2008) and 4.88 (as quoted by Mock et al., Physical Review B 96, 245205, 2017), so hole barriers are probably too low. So these values are this method's, and aren't known to be a real contact's.", "properties": {}}, "notes": ["every interface is clean and at 0 K; the search lets the outer 3 to 4 Å of each crystal mix, which for a reactive metal can take up most or all of the contact, as that may be only 11 Å thick", "the search is short and can miss the lowest arrangement, and the barriers have no image lowering or band bending", "the k-mesh is shifted to leave out the zone's centre, so states at a band's very edge aren't sampled; a negative barrier means that the Fermi level lies in the band, and its size is rough", "VASP supplied the band edges' small steps from the k-mesh to the true extrema, and the spin–orbit shift", "in choosing the cells, any more or less O than a stoichiometric face has was priced at whichever end of the semiconductor's range of chemical potentials favours it least"], "caution": "Some of these results are doubtful; see the notes after them.", "electron_barrier_eV": -0.42, "hole_barrier_eV": 2.92, "hse06_band_gap_eV": 2.5, "interface_energy_J_per_m2": -0.74, "interface_energy_with_no_reservoir_J_per_m2": -0.2, "values_are": "means over the cells", "cells_without_a_result": 0, "barrier_standard_error_eV": 0.27, "barrier_standard_error_is": "from the 0.27 eV by which such a contact's cells usually scatter", "chemical_potentials_against_the_elements_eV": {"Zn": -1.64, "O": -1.64, "Ba": -0.32, "Si": -0.05}, "cells": [{"contact_face": "(001)", "contact_strains_percent": [0.2, -3.3], "area_angstrom2": 67.7, "formula": "Ba10O65Si36Zn63", "electron_barrier_eV": -0.42, "hole_barrier_eV": 2.92, "interface_energy_J_per_m2": -0.74, "k_mesh": [4, 4, 1], "largest_force_eV_per_angstrom": 0.07, "relaxation_settled": true, "thickest_mixed_layer_angstrom": 0.0, "contact_atoms": 46, "contact_atoms_over_3.6_angstrom_from_the_semiconductors": 33, "structure_from_the_learned_potential": {"lattice_angstrom": [[6.478, 5.226, 0.0], [-6.478, 5.226, 0.0], [-3.267, -2.257, 37.256]], "species": ["Si", "Si", "Si", "Si", "Si", "Si", "Si", "Si", "Si", "Ba", "Ba", "Ba", "O", "Zn", "Zn", "O", "O", "Zn", "O", "O", "Zn", "O", "O", "O", "O", "Zn", "Zn", "Zn", "Zn", "Zn", "Zn", "Zn", "O", "O", "O", "O", "Zn", "O", "O", "O", "O", "Zn", "Zn", "Zn", "Zn", "Zn", "O", "Zn", "O", "Zn", "O", "Zn", "O", "Zn", "O", "Zn", "O", "Zn", "O", "Zn", "O", "Zn", "O", "Zn", "O", "Zn", "O", "Zn", "O", "Zn", "O", "Zn", "O", "Zn", "O", "Zn", "O", "Zn", "O", "Zn", "O", "Zn", "O", "Zn", "O", "Zn", "O", "Zn", "O", "Zn", "O", "Zn", "O", "Zn", "O", "Zn", "O", "Zn", "O", "Zn", "O", "Zn", "O", "Zn", "O", "Zn", "O", "Zn", "O", "Zn", "Zn", "Zn", "Zn", "O", "O", "O", "O", "Zn", "Zn", "Zn", "Zn", "O", "O", "O", "O", "Zn", "Zn", "O", "O", "Zn", "Zn", "O", "O", "Zn", "Zn", "O", "O", "O", "Zn", "O", "Ba", "Ba", "Ba", "Ba", "Si", "Si", "Si", "Si", "Si", "Si", "Si", "Si", "Si", "Si", "Si", "Si", "Si", "Si", "Si", "Si", "Si", "Si", "Ba", "Ba", "Ba", "Si", "Si", "Si", "Si", "Si", "Si", "Si", "Si", "Si"], "cartesian_positions_angstrom": [[-0.514, 1.913, -14.936], [1.655, 7.078, -14.814], [-2.627, 7.062, -14.779], [3.73, 4.183, -14.24], [-4.783, 4.218, -14.184], [-0.474, 4.227, -14.199], [5.883, 5.141, -13.687], [1.621, 5.112, -13.314], [-2.485, 5.168, -13.268], [3.767, 7.339, -12.234], [1.565, 1.914, -12.238], [-0.358, 7.599, -12.187], [5.818, 5.446, -12.034], [1.614, 5.054, -10.582], [-1.749, 5.016, -10.487], [1.602, 8.198, -10.31], [-1.661, 3.083, -10.197], [4.99, 4.999, -10.165], [1.622, 3.15, -10.144], [-1.572, 8.296, -10.145], [-4.876, 4.79, -9.784], [-0.047, 5.682, -9.607], [3.252, 5.719, -9.566], [-3.252, 5.735, -9.4], [0.055, 0.556, -9.261], [-3.224, 7.738, -9.274], [-0.025, 2.561, -9.265], [3.221, 7.667, -9.194], [0.007, 7.599, -9.144], [-0.002, 5.159, -7.566], [3.221, 5.159, -7.543], [-3.209, 5.19, -7.418], [3.25, 3.194, -7.453], [-3.262, 3.207, -7.44], [-0.014, 3.2, -7.435], [0.024, 8.43, -7.422], [-0.01, 10.412, -7.335], [1.608, 5.805, -6.628], [-1.576, 5.828, -6.586], [4.803, 5.826, -6.57], [-4.834, 5.834, -6.535], [1.621, 2.596, -6.507], [-1.626, 2.582, -6.494], [-1.623, 7.807, -6.492], [1.626, 7.773, -6.465], [1.617, 5.231, -4.675], [1.62, 3.255, -4.676], [-1.612, 5.232, -4.656], [-1.623, 3.254, -4.674], [4.849, 5.229, -4.645], [-1.617, 8.478, -4.674], [-4.854, 5.226, -4.63], [1.62, 8.474, -4.666], [0.0, 2.62, -3.74], [0.0, 0.64, -3.74], [-3.239, 2.62, -3.74], [3.239, 5.866, -3.74], [3.239, 2.62, -3.74], [-3.239, 5.866, -3.74], [0.0, 7.846, -3.74], [0.0, 5.866, -3.74], [3.239, 5.233, -1.87], [3.239, 3.253, -1.87], [0.0, 5.233, -1.87], [0.0, 3.253, -1.87], [0.0, 0.008, -1.87], [0.0, 8.479, -1.87], [-3.239, 5.233, -1.87], [-3.239, 3.253, -1.87], [1.619, 2.62, -0.935], [-4.858, 5.866, -0.935], [-1.619, 2.62, -0.935], [4.858, 5.866, -0.935], [-1.619, 7.846, -0.935], [-1.619, 5.866, -0.935], [1.619, 7.846, -0.935], [1.619, 5.866, -0.935], [4.858, 5.233, 0.935], [-1.619, 8.479, 0.935], [1.619, 5.233, 0.935], [1.619, 3.253, 0.935], [-4.858, 5.233, 0.935], [1.619, 8.479, 0.935], [-1.619, 5.233, 0.935], [-1.619, 3.253, 0.935], [3.239, 2.62, 1.87], [-3.239, 5.866, 1.87], [0.0, 2.62, 1.87], [0.0, 0.64, 1.87], [0.0, 7.846, 1.87], [0.0, 5.866, 1.87], [-3.239, 2.62, 1.87], [3.239, 5.866, 1.87], [0.0, 0.008, 3.74], [0.0, 8.479, 3.74], [3.239, 5.233, 3.74], [3.239, 3.253, 3.74], [-3.239, 5.233, 3.74], [-3.239, 3.253, 3.74], [0.0, 5.233, 3.74], [0.0, 3.253, 3.74], [-1.62, 7.844, 4.635], [-1.62, 5.864, 4.687], [1.618, 2.608, 4.636], [-4.856, 5.855, 4.697], [1.62, 7.834, 4.636], [1.616, 5.855, 4.697], [-1.619, 2.608, 4.631], [4.858, 5.857, 4.697], [-1.62, 5.213, 6.512], [-4.846, 5.198, 6.532], [1.608, 5.198, 6.532], [4.858, 5.2, 6.535], [-1.618, 8.445, 6.54], [1.64, 8.444, 6.538], [1.602, 3.218, 6.537], [-1.617, 3.236, 6.537], [3.258, 7.785, 7.4], [-0.015, 2.56, 7.403], [-3.241, 7.808, 7.411], [0.004, 7.808, 7.41], [0.01, 0.596, 7.492], [3.229, 5.821, 7.493], [-0.016, 5.818, 7.52], [-3.223, 5.818, 7.521], [-3.15, 5.091, 9.307], [-0.088, 5.09, 9.306], [0.136, 8.458, 9.28], [3.104, 3.229, 9.282], [0.046, 10.411, 9.334], [3.193, 5.183, 9.335], [-0.053, 3.11, 9.377], [-3.18, 3.111, 9.376], [1.658, 7.593, 9.982], [1.584, 2.368, 9.994], [4.858, 5.704, 10.31], [1.542, 5.73, 10.32], [-4.782, 5.728, 10.324], [-1.618, 2.466, 10.355], [-1.619, 5.355, 10.569], [-1.616, 7.793, 10.861], [-3.712, 4.997, 12.52], [0.48, 4.999, 12.518], [4.868, 5.352, 12.827], [2.696, 2.887, 13.762], [0.55, 8.112, 13.766], [-1.615, 2.904, 13.945], [-1.617, 7.176, 14.581], [2.662, 7.175, 14.667], [0.587, 1.951, 14.671], [2.687, 4.795, 15.249], [-5.911, 4.796, 15.254], [-1.61, 4.854, 15.286], [0.549, 4.772, 16.29], [4.866, 4.768, 16.271], [-3.767, 4.775, 16.287], [0.557, 2.452, 17.002], [-1.615, 7.668, 16.937], [2.698, 7.678, 16.997], [0.539, 6.763, 17.623], [-1.61, 1.528, 17.607], [-3.76, 6.759, 17.636], [0.55, 9.726, 18.844], [-1.625, 4.493, 18.839], [2.707, 4.497, 18.849], [0.544, 6.765, 20.052], [-1.611, 1.522, 20.045], [-3.763, 6.77, 20.087], [0.522, 2.442, 20.692], [-1.592, 7.667, 20.738], [2.714, 7.676, 20.708], [0.519, 4.774, 21.376], [4.903, 4.764, 21.411], [-3.759, 4.778, 21.414]]}, "structure_relaxed_in_r2scan": {"lattice_angstrom": [[6.478, 5.226, 0.0], [-6.478, 5.226, 0.0], [-3.272, -2.25, 37.239]], "species": ["Si", "Si", "Si", "Si", "Si", "Si", "Si", "Si", "Si", "Ba", "Ba", "Ba", "O", "Zn", "Zn", "O", "O", "Zn", "O", "O", "Zn", "O", "O", "O", "O", "Zn", "Zn", "Zn", "Zn", "Zn", "Zn", "Zn", "O", "O", "O", "O", "Zn", "O", "O", "O", "O", "Zn", "Zn", "Zn", "Zn", "Zn", "O", "Zn", "O", "Zn", "O", "Zn", "O", "Zn", "O", "Zn", "O", "Zn", "O", "Zn", "O", "Zn", "O", "Zn", "O", "Zn", "O", "Zn", "O", "Zn", "O", "Zn", "O", "Zn", "O", "Zn", "O", "Zn", "O", "Zn", "O", "Zn", "O", "Zn", "O", "Zn", "O", "Zn", "O", "Zn", "O", "Zn", "O", "Zn", "O", "Zn", "O", "Zn", "O", "Zn", "O", "Zn", "O", "Zn", "O", "Zn", "O", "Zn", "O", "Zn", "Zn", "Zn", "Zn", "O", "O", "O", "O", "Zn", "Zn", "Zn", "Zn", "O", "O", "O", "O", "Zn", "Zn", "O", "O", "Zn", "Zn", "O", "O", "Zn", "Zn", "O", "O", "O", "Zn", "O", "Ba", "Ba", "Ba", "Ba", "Si", "Si", "Si", "Si", "Si", "Si", "Si", "Si", "Si", "Si", "Si", "Si", "Si", "Si", "Si", "Si", "Si", "Si", "Ba", "Ba", "Ba", "Si", "Si", "Si", "Si", "Si", "Si", "Si", "Si", "Si"], "cartesian_positions_angstrom": [[-0.505, 1.906, -14.935], [1.649, 7.084, -14.831], [-2.616, 7.054, -14.773], [3.729, 4.171, -14.247], [-4.814, 4.202, -14.158], [-0.453, 4.234, -14.231], [5.864, 5.124, -13.699], [1.627, 5.105, -13.341], [-2.417, 5.175, -13.265], [3.782, 7.371, -12.263], [1.567, 1.915, -12.257], [-0.32, 7.635, -12.176], [5.821, 5.444, -12.042], [1.605, 5.059, -10.616], [-1.766, 5.032, -10.526], [1.601, 8.219, -10.281], [-1.659, 3.105, -10.196], [4.991, 5.013, -10.194], [1.618, 3.16, -10.153], [-1.576, 8.317, -10.128], [-4.882, 4.806, -9.762], [-0.056, 5.698, -9.623], [3.253, 5.728, -9.586], [-3.261, 5.752, -9.403], [0.047, 0.572, -9.261], [-3.232, 7.756, -9.279], [-0.026, 2.581, -9.27], [3.231, 7.674, -9.204], [-0.0, 7.608, -9.14], [-0.003, 5.163, -7.602], [3.217, 5.164, -7.576], [-3.201, 5.201, -7.436], [3.245, 3.202, -7.445], [-3.261, 3.217, -7.439], [-0.014, 3.209, -7.428], [0.022, 8.443, -7.411], [-0.019, 10.427, -7.345], [1.606, 5.81, -6.639], [-1.57, 5.835, -6.59], [4.792, 5.834, -6.57], [-4.832, 5.841, -6.536], [1.619, 2.601, -6.507], [-1.63, 2.589, -6.497], [-1.624, 7.814, -6.496], [1.627, 7.779, -6.472], [1.617, 5.236, -4.697], [1.62, 3.26, -4.666], [-1.611, 5.235, -4.674], [-1.623, 3.256, -4.665], [4.847, 5.231, -4.66], [-1.618, 8.479, -4.664], [-4.854, 5.226, -4.645], [1.62, 8.474, -4.658], [0.0, 2.62, -3.74], [0.0, 0.64, -3.74], [-3.239, 2.62, -3.74], [3.239, 5.866, -3.74], [3.239, 2.62, -3.74], [-3.239, 5.866, -3.74], [0.0, 7.846, -3.74], [0.0, 5.866, -3.74], [3.239, 5.233, -1.87], [3.239, 3.253, -1.87], [0.0, 5.233, -1.87], [0.0, 3.253, -1.87], [0.0, 0.008, -1.87], [0.0, 8.479, -1.87], [-3.239, 5.233, -1.87], [-3.239, 3.253, -1.87], [1.619, 2.62, -0.935], [-4.858, 5.866, -0.935], [-1.619, 2.62, -0.935], [4.858, 5.866, -0.935], [-1.619, 7.846, -0.935], [-1.619, 5.866, -0.935], [1.619, 7.846, -0.935], [1.619, 5.866, -0.935], [4.858, 5.233, 0.935], [-1.619, 8.479, 0.935], [1.619, 5.233, 0.935], [1.619, 3.253, 0.935], [-4.858, 5.233, 0.935], [1.619, 8.479, 0.935], [-1.619, 5.233, 0.935], [-1.619, 3.253, 0.935], [3.239, 2.62, 1.87], [-3.239, 5.866, 1.87], [0.0, 2.62, 1.87], [0.0, 0.64, 1.87], [0.0, 7.846, 1.87], [0.0, 5.866, 1.87], [-3.239, 2.62, 1.87], [3.239, 5.866, 1.87], [0.0, 0.008, 3.74], [0.0, 8.479, 3.74], [3.239, 5.233, 3.74], [3.239, 3.253, 3.74], [-3.239, 5.233, 3.74], [-3.239, 3.253, 3.74], [0.0, 5.233, 3.74], [0.0, 3.253, 3.74], [-1.62, 7.843, 4.644], [-1.62, 5.864, 4.675], [1.618, 2.609, 4.649], [-4.855, 5.855, 4.689], [1.621, 7.834, 4.648], [1.616, 5.855, 4.689], [-1.619, 2.607, 4.643], [4.858, 5.856, 4.688], [-1.619, 5.21, 6.511], [-4.848, 5.197, 6.537], [1.61, 5.197, 6.537], [4.858, 5.204, 6.541], [-1.619, 8.45, 6.534], [1.638, 8.444, 6.536], [1.602, 3.219, 6.537], [-1.618, 3.234, 6.533], [3.259, 7.792, 7.422], [-0.018, 2.566, 7.422], [-3.237, 7.805, 7.419], [-0.001, 7.805, 7.416], [0.01, 0.599, 7.489], [3.23, 5.825, 7.489], [-0.018, 5.816, 7.514], [-3.22, 5.816, 7.514], [-3.147, 5.097, 9.317], [-0.092, 5.097, 9.316], [0.126, 8.45, 9.276], [3.114, 3.223, 9.28], [0.044, 10.405, 9.339], [3.195, 5.178, 9.34], [-0.054, 3.117, 9.388], [-3.181, 3.117, 9.387], [1.655, 7.595, 9.992], [1.586, 2.369, 9.997], [4.859, 5.688, 10.323], [1.543, 5.728, 10.318], [-4.782, 5.726, 10.319], [-1.618, 2.456, 10.357], [-1.618, 5.384, 10.576], [-1.617, 7.819, 10.914], [-3.73, 5.008, 12.546], [0.499, 5.008, 12.544], [4.866, 5.392, 12.851], [2.715, 2.881, 13.841], [0.535, 8.109, 13.847], [-1.615, 2.902, 13.983], [-1.616, 7.173, 14.642], [2.658, 7.199, 14.696], [0.592, 1.966, 14.695], [2.688, 4.816, 15.28], [-5.916, 4.812, 15.288], [-1.613, 4.844, 15.325], [0.548, 4.764, 16.285], [4.861, 4.774, 16.277], [-3.773, 4.762, 16.279], [0.558, 2.449, 17.0], [-1.618, 7.676, 16.956], [2.695, 7.677, 17.002], [0.54, 6.779, 17.628], [-1.614, 1.546, 17.613], [-3.773, 6.775, 17.641], [0.57, 9.721, 18.85], [-1.619, 4.493, 18.831], [2.7, 4.485, 18.853], [0.534, 6.781, 20.067], [-1.61, 1.532, 20.055], [-3.768, 6.794, 20.101], [0.529, 2.451, 20.695], [-1.602, 7.651, 20.774], [2.713, 7.678, 20.685], [0.52, 4.778, 21.386], [4.904, 4.747, 21.414], [-3.764, 4.772, 21.418]]}}], "notes_on_the_results": {"notes": ["at electron barriers under 0.37 eV the Fermi level is inside r²SCAN's own conduction band, whose electrons may hold the barrier up", "a negative interface energy may mean that the two crystals gain by reacting, or may come from where a free chemical potential was put in its range. The barrier is that of the arrangements found, and another search could give a different one", "the search could add or remove atoms at the chemical potentials given, as if from a reservoir, and the interface energy includes what that gained; had the two crystals been their only source, with pure elements left over, the same cells would give −0.20 J/m², or less if those elements reacted in turn"]}, "run_times": ["structure search with the learned potential PET-MAD (174 atoms): 1,211 s on 16 vCPUs (AMD EPYC).", "r²SCAN relaxation in our DFT code (174 atoms): 134 s on 16 vCPUs (Intel Xeon).", "r²SCAN single point in our DFT code (174 atoms): 1,106 s on 16 vCPUs (Intel Xeon)."]}